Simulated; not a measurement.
{"formula": "Sr3GeO", "space_group": "Pnma", "property": "core-level shift in X-ray photoemission", "of": {"line": "O 1s", "reference": "IrO₂, in space group 136"}, "method": {"name": "r²SCAN without spin–orbit coupling, with a core electron taken out of one atom in a supercell of 40 atoms, and the valence electrons relaxed (ΔSCF). Our own script subtracts the reference crystal's result", "program": "VASP 6.6.1, with our DFT code and pydefect 0.10.1 for a charged supercell's images", "known_error": "In our tests on 16 lines of oxides with a gap, 11 shifts were 0.4 to 1.5 eV above the measured ones, by 1.1 on average, and the others, which were Ti's and those of the narrow-gap Bi₂O₂Se, were up to 0.8 below them."}, "notes": ["The hole leaves the supercell charged. The screening part includes a correction of +0.18 eV for its periodic images, with the electrons' permittivity of 11.4 to 11.5 that our DFT code gives in r²SCAN.", "Counted from the valence band's top, as the known error's measurements of such crystals are too, a shift tells as much of that top as of the atom's charge. Counted from the Fermi level, as most spectra are, the line would lie higher by up to that top's real distance from the conduction band. The top is r²SCAN's, whose error differs between kinds of state, so a small shift between two crystals with unlike tops may be the functional's.", "A positive shift is a higher binding energy than the reference's. The initial-state part is from the level's depth in the ground state, and the screening part is positive where the hole is screened less well than in the reference. Satellites, vibrations and surfaces are left out.", "The level's depth is from the crystal's own cell, and the screening part from two runs of the supercell with the same settings, with the hole and without. There the hole's atom is a species of its own, and the others may have softer PAW files.", "The reference was calculated at its measured structure."], "caution": "The crystal's structure or ground state is in some doubt; see the notes after the results.", "structure": {"cell": {"a": 7.109, "b": 10.06, "c": 7.109}, "sites": [["Sr", "4c", 0.0073, 0.25, 0.0575], ["Sr", "8d", 0.2234, 0.0298, 0.7231], ["Ge", "4c", 0.4804, 0.25, -0.0045], ["O", "4a", 0, 0, 0]], "relaxed_in": "r²SCAN+rVV10", "starting_structure": "a measured one from the Crystallography Open Database"}, "values": {"binding_energy_from_the_valence_band_top_eV": 529.9, "binding_energy_shift_eV": -0.1, "initial_state_part_eV": -1.08, "screening_part_eV": 0.98, "counted_from": "the valence band's top", "reference_counted_from": "the Fermi level"}, "ground_state": {"method": "r²SCAN+rVV10", "program": "our DFT code", "energy_above_hull_meV_per_atom": 0, "magnetic_order": "none"}, "notes_on_the_results": {"notes": ["The remaining notes are on the crystal's structure and ground state.", "At its size, the gap in r²SCAN+rVV10 is typically 20 to 40% too narrow, by our tests, and can be under half the real one."]}, "run_times": {"this_property": ["Our DFT code, r²SCAN DFPT permittivity and Born charges with their ground state (20 atoms, 72 k-points, 392-point k-mesh for the density and further k-points of its own for the field's response): 4.2 min on 16 vCPUs (AMD EPYC).", "pydefect, image-charge correction: 1 s on 4 vCPUs (AMD EPYC).", "Its runs, timed or not, include those on its reference."]}}